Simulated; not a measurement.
{"material": "amorphous SiO₂/largely crystalline HfO₂ with an oxide layer of 75% In and 25% Lu", "family": "dipole layers between amorphous silica and largely crystalline hafnia", "design": {"dopant": "In", "codopant": "Lu", "share": 25}, "added_cations_1e14_per_cm2": {"In": 5.44, "Lu": 1.81}, "method": "Learned potentials made this structure. NEP89 quenched the two films, and PET-MAD relaxed them, and then, with every mass set to 25 u, melted the middle of the stack at 5000 K, held it at 3200 K for 4.5 ps, cooled it to 1400 K in 9 ps and then to 100 K, and relaxed it. r²SCAN at 500 eV (PAW, Γ point, dipole correction) then relaxed it for up to 12 steps, towards 0.12 eV/Å. Atoms tagged 0 stayed where the potentials put them, and those tagged 2 moved as one body. The undoped stacks' and crystalline oxides' values were calculated beforehand in the DFT code, with the same PAW files. A threshold shift is the vacuum step of a blank, which is the same stack with a layer of HfO₂, less this stack's.", "check_against_measurements": "This method missed its check: for six elements, differences between mean shifts were 0.32 V off, where 0.25 was allowed and predicting no change gives 0.44. That supports a large change's direction, and not its size. The other quantities are unchecked. No measured shift was compared for In. No measured shift was compared for Lu.", "limits": "There is no silicon channel, gate metal or fixed charge, and the layer was put at the interface by hand. The potentials have no explicit long-range electrostatics. PET-MAD's energies favour large dipoles more than r²SCAN's do, so it probably exaggerates differences between layers. The slab's free faces can set its gap. The melt's height is fixed by an assumed volume for each oxide, which the added thickness mostly repeats.", "note": "This is one small glass. Its step scatters from glass to glass by 0.6 to 1.2 V, depending on the layer, so only the mean of many is a prediction. A state's shares are as the DFT code divides it among the atoms, and another division would give other shares.", "zero_of_the_shifts": "The blank only adds HfO₂ to HfO₂, which should shift nothing, yet its vacuum step lies 0.26 ± 0.05 V from that of the stack with no layer, for an unknown cause. So the zero of these shifts is unsure by about that much, and those from the blank were mostly more negative than the measured ones. This layer's mean shift is negative from the blank and positive from the stack with no layer, so the calculation doesn't show which way it moves a threshold.", "threshold_shift_of_all_cells_V": {"mean": -0.205, "standard_error": 0.072, "cells": 127, "mean_from_the_stack_with_no_layer": 0.057}, "r2SCAN": {"vacuum_step_hafnia_less_silica_eV": -1.454, "slab_gap_eV": 2.936, "highest_filled_state_shares": {"Si": 0.0, "O": 0.95, "Hf": 0.04, "Lu": 0.0, "In": 0.0}, "lowest_empty_state_shares": {"Si": 0.02, "O": 0.52, "Hf": 0.07, "Lu": 0.01, "In": 0.38}, "threshold_shift_V": -0.074, "largest_force_left_eV_per_angstrom": 0.113, "dopants": {"In": {"effective_coordination_number": 5.08, "oxygen_bond_angstrom": 2.144, "share_of_its_oxygens_on_Si": 0.38, "share_of_its_oxygens_on_Hf": 0.71}, "Lu": {"effective_coordination_number": 5.55, "oxygen_bond_angstrom": 2.21, "share_of_its_oxygens_on_Si": 0.33, "share_of_its_oxygens_on_Hf": 0.58}}, "Si_O_Si_bridges": 40, "oxygens_on_one_Si": 16, "O_O_bonds": 0}, "structure_from_the_learned_potentials": {"cell_angstrom": [10.5, 10.5, 29.0], "elements": "Si O O O O O O O O O Si O Si O O Si Si Si O O O O Si O O O O O Si O O Si O O O Si Si O O O O O O O O Si O Si O O Si Si Si O Si Si Si Si O O Si O O Si O O O Si O O Si O O O Hf Hf Hf O O Hf Hf O O O O Hf O O O Hf O O Hf O O O Hf O O Hf Hf Hf O Hf O O O O Hf O Hf O O O Hf Hf O O O O Hf O Hf O Hf O O O O Hf O O O O O O O Hf O O O O Hf Hf Lu O In O O In O O Lu O In O In O In O O In O O", "tags": "10111111100010110000100100100100111111000100100010111111100011001100011121121111111122221112121212122121122122222111212221212212122211211121122211111111111111111111", "positions_angstrom": [[7.451, 6.137, 10.967], [1.604, 3.578, 8.666], [9.161, 1.471, 9.641], [0.643, 2.425, 11.021], [9.757, 7.252, 12.494], [7.973, 9.61, 9.796], [5.525, 2.665, 16.153], [6.381, 5.055, 10.327], [5.377, 9.463, 10.636], [5.848, 6.997, 9.029], [1.526, 3.075, 7.133], [8.261, 9.441, 5.402], [4.354, 1.515, 15.981], [1.726, 1.472, 7.068], [1.426, 8.197, 13.37], [0.342, 8.428, 12.159], [8.939, 3.014, 6.048], [4.393, 4.19, 7.075], [9.164, 0.213, 7.525], [5.529, 4.785, 6.017], [6.468, 9.974, 16.581], [5.599, 0.946, 6.23], [9.341, 0.075, 5.907], [10.126, 9.845, 12.371], [7.541, 5.536, 7.586], [2.897, 3.779, 6.469], [7.559, 0.391, 14.614], [0.413, 10.182, 5.645], [8.28, 0.438, 8.845], [6.493, 3.044, 20.104], [4.138, 5.215, 8.308], [7.196, 8.347, 6.034], [1.544, 4.739, 11.216], [6.951, 7.609, 11.512], [2.753, 10.258, 10.128], [9.498, 2.591, 10.693], [1.866, 9.015, 9.463], [4.388, 6.74, 13.428], [1.435, 9.415, 7.885], [3.192, 10.084, 5.997], [8.231, 4.339, 5.345], [8.658, 2.373, 12.02], [5.116, 2.912, 7.771], [6.744, 0.899, 8.56], [8.413, 6.63, 9.74], [7.1, 5.345, 6.027], [7.702, 2.66, 7.072], [7.386, 6.855, 8.53], [3.248, 8.072, 9.368], [7.171, 6.848, 5.346], [0.9, 3.869, 10.083], [4.978, 5.698, 9.693], [6.193, 10.016, 15.005], [9.744, 4.009, 9.916], [4.136, 9.462, 9.65], [9.175, 5.926, 13.198], [6.945, 9.195, 11.031], [1.708, 10.411, 6.629], [7.702, 8.119, 7.564], [9.097, 1.572, 5.256], [4.857, 7.379, 14.822], [3.535, 8.027, 15.504], [4.488, 10.1, 8.226], [6.295, 1.896, 7.369], [0.834, 8.409, 10.57], [4.836, 0.435, 14.858], [5.653, 8.899, 6.052], [4.717, 10.113, 6.617], [10.487, 3.394, 6.559], [5.524, 4.408, 13.18], [4.214, 5.261, 12.767], [4.109, 5.572, 11.112], [4.878, 6.274, 23.744], [1.41, 6.324, 20.086], [5.42, 6.323, 18.244], [6.316, 9.778, 22.217], [8.887, 0.678, 13.032], [1.499, 4.63, 18.171], [0.797, 9.618, 16.05], [0.217, 9.685, 18.18], [2.857, 8.061, 19.605], [0.073, 1.63, 13.901], [3.879, 2.73, 19.618], [9.084, 2.856, 19.646], [2.436, 6.276, 23.692], [1.066, 2.777, 22.212], [10.128, 9.776, 23.743], [5.202, 1.027, 21.926], [6.601, 6.246, 20.031], [5.443, 2.922, 18.346], [9.618, 1.027, 17.228], [10.451, 8.027, 21.929], [5.517, 9.68, 18.344], [5.203, 8.025, 21.93], [6.754, 7.901, 18.122], [10.452, 4.527, 21.927], [1.615, 7.965, 15.315], [2.436, 2.777, 23.685], [1.464, 0.991, 18.017], [8.982, 4.525, 23.32], [6.319, 2.776, 22.222], [7.982, 4.579, 19.59], [10.128, 6.276, 23.743], [8.1, 8.024, 19.58], [4.291, 8.073, 18.09], [5.202, 4.525, 21.929], [2.478, 1.024, 21.73], [9.199, 6.275, 19.871], [1.067, 6.277, 22.217], [2.436, 9.78, 23.69], [3.73, 4.524, 23.318], [7.687, 2.779, 23.699], [7.73, 4.522, 21.736], [4.265, 0.951, 17.557], [2.8, 4.524, 19.653], [0.199, 6.336, 18.42], [7.73, 1.032, 21.736], [1.404, 2.758, 20.088], [7.729, 8.026, 21.735], [4.877, 9.775, 23.741], [3.73, 1.024, 23.315], [8.176, 5.288, 12.113], [6.316, 6.275, 22.219], [9.208, 9.832, 19.552], [3.731, 8.025, 23.319], [7.687, 9.78, 23.69], [6.634, 9.69, 20.035], [2.48, 4.528, 21.731], [1.369, 9.751, 19.988], [8.981, 8.026, 23.319], [10.13, 2.775, 23.74], [10.451, 1.026, 21.925], [1.565, 8.004, 18.049], [9.414, 4.784, 17.834], [4.877, 2.774, 23.744], [3.915, 9.908, 19.727], [3.944, 6.217, 19.712], [2.698, 1.022, 19.603], [7.687, 6.277, 23.692], [0.985, 6.152, 16.033], [9.544, 7.963, 17.972], [2.479, 8.026, 21.735], [1.067, 9.776, 22.215], [8.982, 1.026, 23.32], [1.207, 3.478, 12.948], [8.331, 6.019, 14.616], [9.668, 4.721, 15.71], [6.63, 4.582, 18.013], [4.024, 4.536, 17.694], [0.915, 1.197, 15.715], [10.327, 4.857, 13.624], [2.952, 4.547, 13.648], [0.167, 2.856, 18.286], [5.459, 6.24, 15.873], [8.105, 1.047, 19.742], [2.932, 2.171, 15.562], [7.768, 1.526, 16.393], [6.767, 1.325, 18.221], [2.511, 4.377, 16.138], [0.685, 3.304, 16.072], [7.338, 10.166, 12.228], [6.535, 4.596, 14.921], [8.08, 3.351, 15.476], [5.94, 8.543, 14.435]]}, "structure_after_r2SCAN": {"cell_angstrom": [10.5, 10.5, 29.0], "elements": "Si O O O O O O O O O Si O Si O O Si Si Si O O O O Si O O O O O Si O O Si O O O Si Si O O O O O O O O Si O Si O O Si Si Si O Si Si Si Si O O Si O O Si O O O Si O O Si O O O Hf Hf Hf O O Hf Hf O O O O Hf O O O Hf O O Hf O O O Hf O O Hf Hf Hf O Hf O O O O Hf O Hf O O O Hf Hf O O O O Hf O Hf O Hf O O O O Hf O O O O O O O Hf O O O O Hf Hf Lu O In O O In O O Lu O In O In O In O O In O O", "tags": "10111111100010110000100100100100111111000100100010111111100011001100011121121111111122221112121212122121122122222111212221212212122211211121122211111111111111111111", "positions_angstrom": [[7.349, 6.275, 11.004], [1.604, 3.578, 8.666], [9.183, 1.507, 9.61], [0.468, 2.828, 11.0], [9.558, 7.922, 12.332], [7.993, 9.626, 9.791], [5.638, 3.5, 15.901], [6.298, 5.13, 10.44], [5.402, 9.682, 10.68], [5.848, 6.997, 9.029], [1.526, 3.075, 7.133], [8.261, 9.441, 5.402], [4.473, 2.345, 15.76], [1.726, 1.472, 7.068], [1.335, 8.691, 13.284], [0.295, 8.944, 12.052], [8.939, 3.014, 6.048], [4.393, 4.19, 7.075], [9.164, 0.213, 7.525], [5.529, 4.785, 6.017], [6.612, 10.832, 16.301], [5.599, 0.946, 6.23], [9.341, 0.075, 5.907], [10.283, 10.452, 12.172], [7.541, 5.536, 7.586], [2.897, 3.779, 6.469], [7.566, 1.207, 14.302], [0.413, 10.182, 5.645], [8.28, 0.438, 8.845], [6.772, 3.99, 19.809], [4.138, 5.215, 8.308], [7.196, 8.347, 6.034], [1.359, 5.165, 10.947], [6.865, 7.764, 11.517], [2.77, 10.442, 10.082], [9.374, 2.846, 10.44], [1.896, 9.167, 9.456], [4.445, 7.401, 13.231], [1.435, 9.415, 7.885], [3.192, 10.084, 5.997], [8.231, 4.339, 5.345], [8.407, 2.771, 11.699], [5.116, 2.912, 7.771], [6.744, 0.899, 8.56], [8.353, 6.675, 9.78], [7.1, 5.345, 6.027], [7.702, 2.66, 7.072], [7.386, 6.855, 8.53], [3.261, 8.206, 9.493], [7.171, 6.848, 5.346], [0.778, 4.124, 9.922], [4.941, 5.774, 9.686], [6.234, 10.812, 14.744], [9.653, 4.17, 9.534], [4.153, 9.602, 9.702], [9.131, 6.585, 13.097], [6.969, 9.352, 11.059], [1.708, 10.411, 6.629], [7.702, 8.119, 7.564], [9.097, 1.572, 5.256], [4.903, 8.134, 14.591], [3.569, 8.74, 15.264], [4.488, 10.1, 8.226], [6.295, 1.896, 7.369], [0.779, 8.688, 10.509], [4.885, 1.234, 14.643], [5.653, 8.899, 6.052], [4.717, 10.113, 6.617], [10.487, 3.394, 6.559], [5.492, 5.024, 13.214], [4.216, 5.865, 12.722], [4.034, 5.898, 11.066], [5.196, 7.238, 23.464], [1.702, 7.269, 19.79], [5.674, 7.28, 17.951], [6.635, 10.741, 21.937], [8.918, 1.198, 12.777], [1.733, 5.537, 17.872], [0.895, 10.514, 15.809], [0.444, 10.619, 17.962], [3.11, 8.984, 19.31], [-0.05, 2.346, 13.729], [4.161, 3.649, 19.373], [9.344, 3.789, 19.438], [2.754, 7.24, 23.412], [1.384, 3.74, 21.932], [10.447, 10.74, 23.463], [5.52, 1.991, 21.646], [6.884, 7.191, 19.748], [5.689, 3.844, 18.079], [9.791, 1.886, 17.051], [10.769, 8.99, 21.649], [5.757, 10.614, 18.129], [5.521, 8.989, 21.65], [6.994, 8.85, 17.87], [10.77, 5.491, 21.648], [1.643, 8.776, 15.216], [2.754, 3.74, 23.405], [1.683, 1.913, 17.765], [9.3, 5.488, 23.04], [6.638, 3.74, 21.942], [8.235, 5.522, 19.319], [10.447, 7.239, 23.463], [8.364, 8.95, 19.321], [4.524, 9.022, 17.805], [5.52, 5.488, 21.649], [2.796, 1.987, 21.45], [9.468, 7.217, 19.629], [1.385, 7.241, 21.937], [2.754, 10.743, 23.41], [4.048, 5.487, 23.038], [8.005, 3.742, 23.419], [8.048, 5.485, 21.456], [4.428, 1.822, 17.344], [3.055, 5.443, 19.351], [0.435, 7.26, 18.155], [8.048, 1.995, 21.456], [1.692, 3.71, 19.806], [8.047, 8.989, 21.456], [5.195, 10.739, 23.461], [4.048, 1.988, 23.035], [8.212, 5.621, 12.181], [6.634, 7.238, 21.939], [9.481, 10.758, 19.353], [4.049, 8.988, 23.039], [8.005, 10.743, 23.41], [6.921, 10.641, 19.778], [2.798, 5.491, 21.451], [1.657, 10.678, 19.712], [9.299, 8.989, 23.039], [10.448, 3.738, 23.46], [10.769, 1.989, 21.645], [1.804, 8.932, 17.739], [9.623, 5.674, 17.665], [5.196, 3.737, 23.464], [4.186, 10.826, 19.503], [4.215, 7.133, 19.399], [2.981, 1.946, 19.312], [8.005, 7.241, 23.412], [0.895, 7.071, 15.939], [9.775, 8.903, 17.732], [2.797, 8.989, 21.455], [1.385, 10.74, 21.936], [9.3, 1.989, 23.04], [1.113, 4.152, 12.811], [8.326, 6.775, 14.514], [9.771, 5.564, 15.582], [6.849, 5.516, 17.712], [4.225, 5.372, 17.421], [1.005, 2.057, 15.478], [10.412, 5.679, 13.516], [2.89, 5.279, 13.588], [0.4, 3.759, 18.065], [5.577, 7.086, 15.677], [8.366, 1.985, 19.445], [3.044, 2.962, 15.334], [7.968, 2.257, 16.105], [6.956, 2.192, 17.954], [2.711, 5.138, 15.852], [0.833, 4.155, 15.802], [7.48, 10.376, 12.174], [6.63, 5.338, 14.856], [8.232, 4.146, 15.378], [5.936, 9.334, 14.209]]}, "run_times": ["melt and quench of 2 cells with the learned potential PET-MAD, 64 runs (164 atoms): 2,206 to 5,253 s each on 4 vCPUs (AMD EPYC, Intel Xeon).", "r²SCAN relaxation, 128 runs (164 atoms): 121 to 874 s each on 16 vCPUs (AMD EPYC, Intel Xeon).", "HSE06 single point, 4 runs (164 atoms): 380 to 559 s each on 16 vCPUs (AMD EPYC)."]}